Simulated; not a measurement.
{"formula": "C9H9Br2CuN2", "space_group": "C2/m", "property": "Seebeck coefficient against doping and temperature", "of": {"carriers": "electrons"}, "method": {"name": "Boltzmann equation at a constant relaxation time, on r²SCAN's bands with spin–orbit coupling and without rVV10", "program": "The DFT code and BoltzTraP2 26.3.1", "known_error": "In our tests on 18 doped crystals with gaps under 1 eV in r²SCAN, it missed 76 measured coefficients by 24 μV/K in the median, and nine in ten by under 100. Our checks add no k-points between the lines that a note describes, so a value can occasionally be off by several times what they show, above all where many bands cross near an edge, as in a supercell."}, "notes": ["The undoped values hang on the gap, and the coefficient above all on the assumption that electrons and holes have the same relaxation time.", "Each mass is that of one parabolic band with as many electrons and the same conductivity or Seebeck coefficient. Those are of the electrons alone, and count the undoped crystal's own among them.", "The values without an axis are for grains of all orientations side by side. In so low a symmetry the axes are the conductivity's principal ones, which are found anew at each doping and temperature.", "While one sign of carrier conducts, the coefficient depends on how the relaxation time changes with energy, and not on its length. The second set of values has scattering in proportion to the density of states, which in doped crystals missed measurements by more, nearly always falling short, and sometimes had the wrong sign.", "The highest power factor is sought among the dopings of 10¹⁷ to 10²¹ per cm³ that give the coefficient the carriers' own sign, and leave the Fermi level within 0.5 eV of the gap.", "Doping only moves the Fermi level in the static crystal's bands, which is crude at 10²¹ per cm³. Phonon drag and polarons are left out, and whether the crystal can be so doped or so heated isn't calculated.", "The remaining notes are on the crystal's structure and ground state.", "r²SCAN binds monovalent Cu in halides too weakly against divalent Cu and the metal, by 0.3 to 0.5 eV for each Cu atom in our tests against measurement. So it makes the real CuCl, CuBr and CuI unstable, and halides with less Cu too stable.", "r²SCAN+rVV10 puts Cu's and Ag's filled d levels too high, so such a compound's gap is typically 0.6 to 1.1 eV too narrow, and can close."], "caution": "Some of these results are doubtful; see the notes after them.", "values": {"net_doping_per_cm3": [1e+18, 1e+19, 1e+20, 1e+21], "seebeck_coefficient_microvolt_per_K": {"300 K": [-408, -468, -287, -94], "600 K": [-162, -172, -228, -130], "900 K": [-112, -114, -131, -136]}, "seebeck_coefficient_with_scattering_by_density_of_states_microvolt_per_K": {"300 K": [-511, -462, -277, -126], "600 K": [-282, -287, -303, -184], "900 K": [-230, -231, -237, -199]}, "seebeck_coefficient_by_axis_microvolt_per_K": {"best conducting": {"300 K": [-539, -444, -250, -146], "600 K": [-109, -124, -225, -169], "900 K": [-99, -102, -126, -162]}, "second": {"300 K": [-228, -503, -344, -37], "600 K": [-250, -249, -230, -59], "900 K": [-150, -149, -145, -62]}, "third": {"300 K": [-547, -476, -283, -62], "600 K": [-237, -239, -236, -75], "900 K": [-133, -134, -135, -72]}}, "conductivity_over_relaxation_time_1e18_per_ohm_m_s": {"300 K": [0.018, 0.063, 0.58, 4.4], "600 K": [0.45, 0.46, 0.65, 3.4], "900 K": [1.3, 1.3, 1.4, 3.2]}, "conductivity_over_relaxation_time_by_axis_1e18_per_ohm_m_s": {"best conducting": {"300 K": [0.026, 0.1, 0.94, 6.5], "600 K": [0.83, 0.85, 1.1, 6.6], "900 K": [2.9, 2.9, 3.1, 7.1]}, "second": {"300 K": [0.023, 0.066, 0.63, 5.3], "600 K": [0.41, 0.43, 0.67, 2.9], "900 K": [0.89, 0.89, 0.99, 2.0]}, "third": {"300 K": [0.0051, 0.02, 0.19, 1.4], "600 K": [0.1, 0.11, 0.16, 0.8], "900 K": [0.24, 0.25, 0.27, 0.57]}}, "undoped_seebeck_coefficient_microvolt_per_K": {"300 K": -330, "600 K": -161, "900 K": -112}, "undoped_seebeck_coefficient_with_scattering_by_density_of_states_microvolt_per_K": {"300 K": -487, "600 K": -281, "900 K": -230}, "undoped_seebeck_coefficient_by_axis_microvolt_per_K": {"best conducting": {"300 K": -87, "600 K": -108, "900 K": -99}, "second": {"300 K": -543, "600 K": -250, "900 K": -150}, "third": {"300 K": -536, "600 K": -237, "900 K": -133}}, "undoped_conductivity_over_relaxation_time_1e18_per_ohm_m_s": {"300 K": 0.015, "600 K": 0.45, "900 K": 1.3}, "undoped_conductivity_over_relaxation_time_by_axis_1e18_per_ohm_m_s": {"best conducting": {"300 K": 0.021, "600 K": 0.83, "900 K": 2.9}, "second": {"300 K": 0.02, "600 K": 0.41, "900 K": 0.88}, "third": {"300 K": 0.0041, "600 K": 0.1, "900 K": 0.24}}, "undoped_carriers_of_each_sign_per_cm3": {"300 K": 2e+18, "600 K": 8.3e+19, "900 K": 3.1e+20}, "fermi_level_above_the_conduction_band_bottom_eV": {"300 K": [-0.13, -0.1, -0.03, 0.04], "600 K": [-0.13, -0.12, -0.1, 0.02], "900 K": [-0.12, -0.11, -0.1, 0.0]}, "conductivity_mass_in_electron_masses": {"300 K": [4.7, 4.7, 4.8, 6.4], "600 K": [7.0, 7.0, 7.0, 8.3], "900 K": [8.6, 8.7, 8.7, 9.5]}, "seebeck_mass_in_electron_masses": {"300 K": [4.3, 4.3, 4.3, 3.3], "600 K": [3.1, 3.1, 3.1, 2.6], "900 K": [2.4, 2.4, 2.4, 2.1]}, "highest_power_factor_over_relaxation_time_1e10_W_per_m_K2_s": {"300 K": 6.2, "600 K": 6.7, "900 K": 6.0}, "doping_at_that_power_factor_per_cm3": {"300 K": 3e+20, "600 K": 6e+20, "900 K": 1e+21}, "seebeck_coefficient_at_that_power_factor_microvolt_per_K": {"300 K": -186, "600 K": -177, "900 K": -138}, "gap_of_these_bands_eV": 0.32}, "structure": {"cell": {"a": 15.306, "b": 6.165, "c": 10.927, "beta": 97.45}, "sites": [["N", "4i", 0.1091, 0, 0.5449], ["N", "4i", 0.2101, 0, 0.775], ["H", "4i", 0.0015, 0, 0.6405], ["H", "4i", 0.0926, 0, 0.8491], ["H", "4i", 0.1973, 0, 0.3585], ["H", "4i", 0.2167, 0, 0.9664], ["H", "4i", 0.3612, 0, 0.3711], ["H", "4i", 0.386, 0, 0.7662], ["H", "4i", 0.4531, 0, 0.5765], ["H", "8j", 0.1965, 0.3558, 0.0934], ["Cu", "4g", 0, 0.288, 0], ["C", "4i", 0.0729, 0, 0.6476], ["C", "4i", 0.1228, 0, 0.7649], ["C", "4i", 0.1984, 0, 0.5546], ["C", "4i", 0.2394, 0, 0.4465], ["C", "4i", 0.2523, 0, 0.671], ["C", "4i", 0.2618, 0, 0.8973], ["C", "4i", 0.3297, 0, 0.4547], ["C", "4i", 0.3443, 0, 0.6783], ["C", "4i", 0.3818, 0, 0.5704], ["Br", "4i", 0.0921, 0, 0.121], ["Br", "4i", 0.4252, 0, 0.1441]], "relaxed_in": "r²SCAN+rVV10", "starting_structure": "a measured one from the Crystallography Open Database"}, "ground_state": {"method": "r²SCAN+rVV10", "program": "dft", "energy_above_hull_meV_per_atom": 247, "magnetic_order": "none"}, "notes_on_the_results": {"notes": ["The undoped crystal's own electrons and holes change the coefficient by 10 μV/K or more up to 10¹⁹ per cm³ at 300 K, up to 10²⁰ at 600 K and up to 10²¹ at 900 K, and the second set's often at heavier doping and lower temperature too. Those values hang on the gap, and on giving electrons and holes the same relaxation time. r²SCAN usually makes a gap too narrow. HSE06 gives these bands a gap of 1.20 eV.", "The bands have a gap of 0.32 eV, against a gap of 0.33 eV without spin–orbit coupling.", "Within 0.3 eV of their bottom, the conduction bands have minima at Γ (one valley).", "The sums count the calculated bands' states within 1.2 eV of the band edges, with BoltzTraP2's limit on the Fermi function's argument (fd._FD_XMAX) set to 60. For the second set, our script finds the mean squared velocity at each energy in bins of 0.005 meV, on up to eight randomly shifted k-meshes.", "BoltzTraP2 interpolated the bands from 924 k-points that symmetry leaves distinct, and misses further points near the edges by about 2 meV. The crystal's lattice planes lie up to 10.8 Å apart, so each k-point near a band edge was put on a line of 16 across the zone, at right angles to those planes. As a check, the sums were repeated with lines of half as many, and with a Fourier series that is smoother from one line to the next, each time with other random shifts. That changes the given tables of Seebeck coefficients and conductivities by 1% or less, with a coefficient's size taken as at least 86 μV/K and at most 500."]}, "run_times": {"this_property": ["r²SCAN single point, 2 runs (46 atoms): 7 s (24 k-points) and 12 s (72 k-points) on 16 vCPUs (AMD EPYC).", "r²SCAN single point with band energies, 3 runs (46 atoms, 50 k-points): from 11 s (bands at 34 k-points) to 25 s (bands at 101 k-points) on 16 vCPUs (AMD EPYC), summing to 52 s.", "r²SCAN+SOC single point with band energies, 2 runs (46 atoms, 50 k-points): 29 s (bands at 25 k-points) and 2.9 min (bands at 116 k-points) on 16 vCPUs.", "r²SCAN+SOC single point with band energies, 4 runs (46 atoms, 50 k-points): from 4.2 min (bands at 208 k-points) to 6.2 min (bands at 207 k-points) on 16 vCPUs (Intel Xeon), summing to 21 min.", "BoltzTraP2, band interpolation and Boltzmann transport, 3 runs (46 atoms, 11 bands): from 8 s (468 irreducible k-points) to 14 s (924 irreducible k-points) on 4 vCPUs (AMD EPYC), summing to 34 s.", "BoltzTraP2, band interpolation and search for valleys (46 atoms, 11 bands, 101 irreducible k-points): 2 s on 4 vCPUs (AMD EPYC).", "Together these used 6.8 vCPU-hours."]}}